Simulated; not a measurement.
{"formula": "TlInTe2", "space_group": "I4/mcm", "property": "sound speeds, the Debye temperature, and rough estimates of the thermal conductivity", "method": {"name": "Christoffel's equation for sound, starting from the crystal as relaxed in vdW-DF3-opt2", "program": "VASP 6.6.1", "run_in": "vdW-DF3-opt2", "by_quantity": ["Debye temperature, longitudinal speed of sound, transverse speed of sound: vdW-DF3-opt2, from the elastic constants"], "in_general": "The elastic constants, from strained cells in the ground state's own method, give the speeds and the Debye temperature. Cahill's model gives the conductivity of a glass, and Slack's formula a rough one for the crystal, with no scattering calculated and the anharmonicity guessed from Poisson's ratio. In our test on 51 measured crystals, with r²SCAN's elastic constants, Slack's was typically off by a factor of 2.6, either way. The ground state's own program gives the stresses. Our own scripts fit the elastic constants to them, and apply the published formulas."}, "values": {"longitudinal_sound_speed_of_a_polycrystal_in_km/s": 2.49, "shear_sound_speed_of_a_polycrystal_in_km/s": 1.43, "Debye_mean_of_the_sound_speeds_in_km/s": 1.58, "highest_sound_speed_in_any_direction_in_km/s": 2.84, "lowest_sound_speed_in_any_direction_in_km/s": 1.21, "acoustic_impedance_of_a_polycrystal_in_MRayl": 18.2, "Debye_temperature_from_the_elastic_constants_in_K": 147, "least_lattice_thermal_conductivity_at_300_K_by_Cahill's_model_in_W/(m_K)": 0.29, "lattice_thermal_conductivity_at_300_K_by_Slack's_formula_in_W/(m_K)": 1.7}, "structure": {"cell": {"a": 8.5, "c": 7.224}, "sites": [["Tl", "4a", 0, 0, 0.25], ["In", "4b", 0, 0.5, 0.25], ["Te", "8h", 0.1837, 0.6837, 0]], "relaxed_in": "vdW-DF3-opt2", "starting_structure": "a measured one from the Crystallography Open Database"}, "notes_on_the_results": {"notes": ["Sound, from the elastic constants by VASP's vdW-DF3-opt2: in a polycrystal 2.49 km/s lengthwise and 1.43 in shear, from a bulk modulus of 25.5 GPa, a shear modulus of 14.9 GPa and a density of 7.31 g/cm³. Its acoustic impedance is 18.2 MRayl.", "The three waves' speeds in km/s are 2.29, 1.48 and 1.42 along a; 2.84, 1.48 and 1.48 along c. Over all directions they range from 1.21 to 2.84.", "Debye temperature: 147 K, from a mean speed of 1.58 km/s, which is over the single crystal's directions and weights the slowest waves most.", "Cahill's model gives 0.29 W/(m K) at 300 K for the conductivity that its lattice would have as a glass, which is roughly the least that it could have.", "Slack's formula gives 1.7 W/(m K) at 300 K, for 8 atoms in the primitive cell and a Grüneisen parameter of 1.53, which is only guessed from Poisson's ratio, 0.26. No scattering of phonons was calculated."]}, "run_times": {"this_calculation": ["The learned potential PET-OMat, finite-difference Hessian to precondition DFT's relaxation, 4 runs (8 atoms): 11 s each on 4 vCPUs (AMD EPYC), summing to 44 s.", "VASP, vdW-DF3-opt2 relaxation in a fixed cell for the elastic constants, 4 runs (8 atoms, 10×10×10 k-mesh, 3 steps): 14 to 34 min each on 16 vCPUs, summing to 86 min.", "Together these used 23 vCPU-hours."]}}